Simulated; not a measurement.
{"material": "amorphous Ge₀.₇B₀.₃O₁.₁₃N₀.₄₈ on 4H-SiC", "family": "amorphous insulators on GaN and silicon carbide", "design": {"channel": "4H-SiC", "host": "Ge", "guest": "B", "share": 0.3, "nitrogen": 0.3}, "what": "one periodic stack of amorphous Ge₀.₇B₀.₃O₁.₁₃N₀.₄₈ and 4H-SiC(0001), with two interfaces", "formula": "B14C120Ge33H24N26O60Si120", "method": "Quenched from the melt with the learned potential PET-MAD, and partly relaxed in r²SCAN with the channel's inner planes held. The barriers use this stack's line-up, HSE06 edges for the channel, and dielectric-dependent PBE0 edges for the vibrating glass. The channel is two mirrored halves, whose backs are capped with hydrogen and face each other across a gap.", "check_against_measurements": {"summary": "Barriers for holes were compared with 18 photoemission values from three groups, mostly of simple oxides on GaN. A change of insulator within one group's values was 0.63 eV off, against 1.03 eV for predicting no change, but among the metal oxides alone it was hardly better than predicting no change. Barriers for electrons failed the same check (1.6 eV off, no better than no change), and oxynitrides, the interface's own dipole and the other properties are unchecked.", "properties": {"barrier for holes": {"bar": "missed, with an error in a change of 0.63 eV, where 0.5 was allowed and predicting no change gives 1.03", "least_change_taken_as_resolved": "0.65 eV"}}, "failed": {"barrier for electrons": "an error in a change of 1.63 eV, against a bar of 0.50 and 1.60 for predicting no change"}}, "known_limit": "Against 12 measured cases on GaN and SiC, ten of this method's conduction edges were within about 0.8 eV, as often high as low. MgO's was about 3 eV too low, and that of an oxide of Al and Ti 1.5 eV too high. So a change in the barrier for electrons between insulators was no better than predicting none.", "caveats": ["By our own rule, a cell is partly crystallised if its cations' strongest Bragg peak is over half a perfect crystal's. Glassy ones have 0.15 to 0.4 of it, and some lie between.", "The hybrid's gaps of these glasses can miss those of real films by about 2 eV either way. Silica's is 9.9 eV against a measured 8.9 (Afanas'ev and Stesmans, 2000), and MgO's barriers on GaN are 2.3 eV for holes and 0.1 for electrons, against a measured 1.2 and 2.8 (Supardan and colleagues, 2019)."], "quench_ps": 13.8, "partly_crystallised": false, "strongest_bragg_peak_of_the_cations": 0.235, "barriers_ev": {"electrons": -0.007, "holes": 2.188}, "r2scan_gap_at_one_k_point_ev": 1.776, "largest_force_left_ev_angstrom": 0.122, "structure_from_learned_potential": {"lattice_angstrom": [[9.228, 5.328, 0.0], [-9.228, 5.328, 0.0], [0.0, 0.0, 49.066]], "sites_fractional": [["Si", 0.0019, 0.5006, 0.5568], ["Si", 0.1628, 0.8314, 0.5585], ["Si", 0.996, 0.0015, 0.5577], ["Si", 0.159, 0.3339, 0.5589], ["Si", 0.3318, 0.6726, 0.5584], ["Si", 0.3206, 0.1639, 0.5599], ["Si", 0.4956, 0.5036, 0.5591], ["Si", 0.6701, 0.8376, 0.5591], ["Si", 0.5043, 0.0077, 0.559], ["Si", 0.6622, 0.3399, 0.5593], ["Si", 0.8347, 0.671, 0.5589], ["Si", 0.8265, 0.1691, 0.5563], ["C", 0.1664, 0.6694, 0.5448], ["C", 0.3319, 0.0006, 0.5475], ["C", 0.1612, 0.1687, 0.5454], ["C", 0.3285, 0.5021, 0.5463], ["C", 0.5017, 0.8378, 0.5463], ["C", 0.4919, 0.3333, 0.547], ["C", 0.667, 0.6685, 0.546], ["C", 0.8312, 0.0027, 0.5453], ["C", 0.6633, 0.1736, 0.5448], ["C", 0.8335, 0.5035, 0.5463], ["C", 0.9995, 0.8358, 0.5456], ["C", 0.9955, 0.3323, 0.5447], ["Si", 0.167, 0.6674, 0.5068], ["Si", 0.3333, 0.0002, 0.5079], ["Si", 0.166, 0.1674, 0.5072], ["Si", 0.3326, 0.5002, 0.5076], ["Si", 0.5004, 0.834, 0.5076], ["Si", 0.4981, 0.333, 0.5079], ["Si", 0.6668, 0.6669, 0.5075], ["Si", 0.8327, 0.9999, 0.507], ["Si", 0.6658, 0.1681, 0.5069], ["Si", 0.833, 0.5005, 0.5075], ["Si", 0.9997, 0.8334, 0.5071], ["Si", 0.9994, 0.3329, 0.5067], ["C", 0.1667, 0.5, 0.4945], ["C", 0.3333, 0.8333, 0.4945], ["C", 0.1667, 1.0, 0.4945], ["C", 0.3333, 0.3333, 0.4945], ["C", 0.5, 0.6667, 0.4945], ["C", 0.5, 0.1667, 0.4945], ["C", 0.6667, 0.5, 0.4945], ["C", 0.8333, 0.8333, 0.4945], ["C", 0.6667, 1.0, 0.4945], ["C", 0.8333, 0.3333, 0.4945], ["C", 0.0, 0.6667, 0.4945], ["C", 0.0, 0.1667, 0.4945], ["Si", 0.1667, 0.5, 0.4559], ["Si", 0.3333, 0.8333, 0.4559], ["Si", 0.1667, 1.0, 0.4559], ["Si", 0.3333, 0.3333, 0.4559], ["Si", 0.5, 0.6667, 0.4559], ["Si", 0.5, 0.1667, 0.4559], ["Si", 0.6667, 0.5, 0.4559], ["Si", 0.8333, 0.8333, 0.4559], ["Si", 0.6667, 1.0, 0.4559], ["Si", 0.8333, 0.3333, 0.4559], ["Si", 0.0, 0.6667, 0.4559], ["Si", 0.0, 0.1667, 0.4559], ["C", 0.1667, 0.6667, 0.443], ["C", 0.3333, 0.0, 0.443], ["C", 0.1667, 0.1667, 0.443], ["C", 0.3333, 0.5, 0.443], ["C", 0.5, 0.8333, 0.443], ["C", 0.5, 0.3333, 0.443], ["C", 0.6667, 0.6667, 0.443], ["C", 0.8333, 0.0, 0.443], ["C", 0.6667, 0.1667, 0.443], ["C", 0.8333, 0.5, 0.443], ["C", 0.0, 0.8333, 0.443], ["C", 0.0, 0.3333, 0.443], ["Si", 0.1667, 0.6667, 0.4046], ["Si", 0.3333, 0.0, 0.4046], ["Si", 0.1667, 0.1667, 0.4046], ["Si", 0.3333, 0.5, 0.4046], ["Si", 0.5, 0.8333, 0.4046], ["Si", 0.5, 0.3333, 0.4046], ["Si", 0.6667, 0.6667, 0.4046], ["Si", 0.8333, 0.0, 0.4046], ["Si", 0.6667, 0.1667, 0.4046], ["Si", 0.8333, 0.5, 0.4046], ["Si", 0.0, 0.8333, 0.4046], ["Si", 0.0, 0.3333, 0.4046], ["C", 1.0, 0.5, 0.3919], ["C", 0.1667, 0.8333, 0.3919], ["C", 0.0, 0.0, 0.3919], ["C", 0.1667, 0.3333, 0.3919], ["C", 0.3333, 0.6667, 0.3919], ["C", 0.3333, 0.1667, 0.3919], ["C", 0.5, 0.5, 0.3919], ["C", 0.6667, 0.8333, 0.3919], ["C", 0.5, 1.0, 0.3919], ["C", 0.6667, 0.3333, 0.3919], ["C", 0.8333, 0.6667, 0.3919], ["C", 0.8333, 0.1667, 0.3919], ["Si", 1.0, 0.5, 0.3533], ["Si", 0.1667, 0.8333, 0.3533], ["Si", 0.0, 0.0, 0.3533], ["Si", 0.1667, 0.3333, 0.3533], ["Si", 0.3333, 0.6667, 0.3533], ["Si", 0.3333, 0.1667, 0.3533], ["Si", 0.5, 0.5, 0.3533], ["Si", 0.6667, 0.8333, 0.3533], ["Si", 0.5, 1.0, 0.3533], ["Si", 0.6667, 0.3333, 0.3533], ["Si", 0.8333, 0.6667, 0.3533], ["Si", 0.8333, 0.1667, 0.3533], ["C", 0.1667, 0.6667, 0.3404], ["C", 0.3333, 0.0, 0.3404], ["C", 0.1667, 0.1667, 0.3404], ["C", 0.3333, 0.5, 0.3404], ["C", 0.5, 0.8333, 0.3404], ["C", 0.5, 0.3333, 0.3404], ["C", 0.6667, 0.6667, 0.3404], ["C", 0.8333, 0.0, 0.3404], ["C", 0.6667, 0.1667, 0.3404], ["C", 0.8333, 0.5, 0.3404], ["C", 0.0, 0.8333, 0.3404], ["C", 0.0, 0.3333, 0.3404], ["H", 0.1667, 0.6667, 0.3186], ["H", 0.3333, 0.0, 0.3186], ["H", 0.1667, 0.1667, 0.3186], ["H", 0.3333, 0.5, 0.3186], ["H", 0.5, 0.8333, 0.3186], ["H", 0.5, 0.3333, 0.3186], ["H", 0.6667, 0.6667, 0.3186], ["H", 0.8333, 0.0, 0.3186], ["H", 0.6667, 0.1667, 0.3186], ["H", 0.8333, 0.5, 0.3186], ["H", 0.0, 0.8333, 0.3186], ["H", 0.0, 0.3333, 0.3186], ["Si", 0.9984, 0.4986, 0.9989], ["Si", 0.1597, 0.8297, 0.0006], ["Si", 0.0028, 0.0073, 0.0007], ["Si", 0.1699, 0.3364, 0.0004], ["Si", 0.339, 0.6674, 0.9991], ["Si", 0.3393, 0.1641, 0.9996], ["Si", 0.5001, 0.4993, 0.0012], ["Si", 0.6697, 0.8365, 0.001], ["Si", 0.4988, 0.0011, 0.0008], ["Si", 0.67, 0.3369, 0.0007], ["Si", 0.8352, 0.6766, 0.9985], ["Si", 0.8332, 0.1673, 0.999], ["C", 0.1681, 0.6649, 0.0113], ["C", 0.33, 0.9959, 0.0131], ["C", 0.1739, 0.1706, 0.0123], ["C", 0.3349, 0.5019, 0.0135], ["C", 0.5015, 0.8356, 0.0125], ["C", 0.5016, 0.3329, 0.0129], ["C", 0.6676, 0.668, 0.0128], ["C", 0.8349, 0.0041, 0.0132], ["C", 0.6678, 0.168, 0.0128], ["C", 0.8361, 0.507, 0.012], ["C", 0.9993, 0.838, 0.0134], ["C", 0.0004, 0.3338, 0.0124], ["Si", 0.1669, 0.6658, 0.0507], ["Si", 0.3323, 0.9991, 0.0515], ["Si", 0.1684, 0.1674, 0.0511], ["Si", 0.3333, 0.5005, 0.0516], ["Si", 0.5, 0.8336, 0.0512], ["Si", 0.5001, 0.333, 0.0514], ["Si", 0.6675, 0.6669, 0.0513], ["Si", 0.8335, 0.0011, 0.0515], ["Si", 0.6673, 0.1668, 0.0513], ["Si", 0.8341, 0.5018, 0.0509], ["Si", 0.9995, 0.834, 0.0515], ["Si", 0.9998, 0.3334, 0.0511], ["C", 0.1667, 0.5, 0.064], ["C", 0.3333, 0.8333, 0.064], ["C", 0.1667, 1.0, 0.064], ["C", 0.3333, 0.3333, 0.064], ["C", 0.5, 0.6667, 0.064], ["C", 0.5, 0.1667, 0.064], ["C", 0.6667, 0.5, 0.064], ["C", 0.8333, 0.8333, 0.064], ["C", 0.6667, 1.0, 0.064], ["C", 0.8333, 0.3333, 0.064], ["C", 0.0, 0.6667, 0.064], ["C", 0.0, 0.1667, 0.064], ["Si", 0.1667, 0.5, 0.1026], ["Si", 0.3333, 0.8333, 0.1026], ["Si", 0.1667, 1.0, 0.1026], ["Si", 0.3333, 0.3333, 0.1026], ["Si", 0.5, 0.6667, 0.1026], ["Si", 0.5, 0.1667, 0.1026], ["Si", 0.6667, 0.5, 0.1026], ["Si", 0.8333, 0.8333, 0.1026], ["Si", 0.6667, 1.0, 0.1026], ["Si", 0.8333, 0.3333, 0.1026], ["Si", 0.0, 0.6667, 0.1026], ["Si", 0.0, 0.1667, 0.1026], ["C", 0.1667, 0.6667, 0.1155], ["C", 0.3333, 0.0, 0.1155], ["C", 0.1667, 0.1667, 0.1155], ["C", 0.3333, 0.5, 0.1155], ["C", 0.5, 0.8333, 0.1155], ["C", 0.5, 0.3333, 0.1155], ["C", 0.6667, 0.6667, 0.1155], ["C", 0.8333, 0.0, 0.1155], ["C", 0.6667, 0.1667, 0.1155], ["C", 0.8333, 0.5, 0.1155], ["C", 0.0, 0.8333, 0.1155], ["C", 0.0, 0.3333, 0.1155], ["Si", 0.1667, 0.6667, 0.154], ["Si", 0.3333, 0.0, 0.154], ["Si", 0.1667, 0.1667, 0.154], ["Si", 0.3333, 0.5, 0.154], ["Si", 0.5, 0.8333, 0.154], ["Si", 0.5, 0.3333, 0.154], ["Si", 0.6667, 0.6667, 0.154], ["Si", 0.8333, 0.0, 0.154], ["Si", 0.6667, 0.1667, 0.154], ["Si", 0.8333, 0.5, 0.154], ["Si", 0.0, 0.8333, 0.154], ["Si", 0.0, 0.3333, 0.154], ["C", 1.0, 0.5, 0.1667], ["C", 0.1667, 0.8333, 0.1667], ["C", 0.0, 0.0, 0.1667], ["C", 0.1667, 0.3333, 0.1667], ["C", 0.3333, 0.6667, 0.1667], ["C", 0.3333, 0.1667, 0.1667], ["C", 0.5, 0.5, 0.1667], ["C", 0.6667, 0.8333, 0.1667], ["C", 0.5, 1.0, 0.1667], ["C", 0.6667, 0.3333, 0.1667], ["C", 0.8333, 0.6667, 0.1667], ["C", 0.8333, 0.1667, 0.1667], ["Si", 1.0, 0.5, 0.2053], ["Si", 0.1667, 0.8333, 0.2053], ["Si", 0.0, 0.0, 0.2053], ["Si", 0.1667, 0.3333, 0.2053], ["Si", 0.3333, 0.6667, 0.2053], ["Si", 0.3333, 0.1667, 0.2053], ["Si", 0.5, 0.5, 0.2053], ["Si", 0.6667, 0.8333, 0.2053], ["Si", 0.5, 1.0, 0.2053], ["Si", 0.6667, 0.3333, 0.2053], ["Si", 0.8333, 0.6667, 0.2053], ["Si", 0.8333, 0.1667, 0.2053], ["C", 0.1667, 0.6667, 0.2181], ["C", 0.3333, 0.0, 0.2181], ["C", 0.1667, 0.1667, 0.2181], ["C", 0.3333, 0.5, 0.2181], ["C", 0.5, 0.8333, 0.2181], ["C", 0.5, 0.3333, 0.2181], ["C", 0.6667, 0.6667, 0.2181], ["C", 0.8333, 0.0, 0.2181], ["C", 0.6667, 0.1667, 0.2181], ["C", 0.8333, 0.5, 0.2181], ["C", 0.0, 0.8333, 0.2181], ["C", 0.0, 0.3333, 0.2181], ["H", 0.1667, 0.6667, 0.2399], ["H", 0.3333, 0.0, 0.2399], ["H", 0.1667, 0.1667, 0.2399], ["H", 0.3333, 0.5, 0.2399], ["H", 0.5, 0.8333, 0.2399], ["H", 0.5, 0.3333, 0.2399], ["H", 0.6667, 0.6667, 0.2399], ["H", 0.8333, 0.0, 0.2399], ["H", 0.6667, 0.1667, 0.2399], ["H", 0.8333, 0.5, 0.2399], ["H", 0.0, 0.8333, 0.2399], ["H", 0.0, 0.3333, 0.2399], ["Ge", 0.3735, 0.1576, 0.7589], ["Ge", 0.0878, 0.6906, 0.7027], ["B", 0.4361, 0.0872, 0.9539], ["N", 0.0288, 0.4992, 0.6942], ["N", 0.5829, 0.9199, 0.682], ["O", 0.7901, 0.4505, 0.6603], ["O", 0.8215, 0.0129, 0.6962], ["O", 0.1412, 0.7599, 0.7362], ["O", 0.8972, 0.3397, 0.6358], ["O", 0.4871, 0.0099, 0.9674], ["N", 0.835, 0.1744, 0.963], ["N", 0.5019, 0.5218, 0.594], ["N", 0.2677, 0.1564, 0.7889], ["B", 0.176, 0.3487, 0.9394], ["B", 0.9673, 0.1106, 0.698], ["B", 0.9439, 0.726, 0.9048], ["Ge", 0.8533, 0.9356, 0.8788], ["N", 0.8612, 0.9522, 0.7885], ["O", 0.6919, 0.0368, 0.6291], ["O", 0.0146, 0.2455, 0.7088], ["Ge", 0.6896, 0.4311, 0.8991], ["N", 0.0729, 0.9157, 0.6365], ["Ge", 0.6521, 0.1125, 0.906], ["O", 0.0212, 0.7184, 0.926], ["Ge", 0.3656, 0.1743, 0.9068], ["O", 0.4963, 0.4943, 0.9681], ["O", 0.1666, 0.4712, 0.7475], ["O", 0.2456, 0.9885, 0.6853], ["Ge", 0.1476, 0.0943, 0.6186], ["O", 0.0142, 0.8552, 0.8896], ["O", 0.4222, 0.0082, 0.7153], ["O", 0.1768, 0.3437, 0.9674], ["O", 0.2416, 0.2552, 0.8425], ["O", 0.8448, 0.6765, 0.5934], ["B", 0.1275, 0.7659, 0.8319], ["Ge", 0.0423, 0.3124, 0.6236], ["Ge", 0.1656, 0.6057, 0.6132], ["O", 0.1407, 0.3243, 0.5922], ["O", 0.5353, 0.2727, 0.6603], ["O", 0.7921, 0.6091, 0.7388], ["O", 0.0645, 0.2432, 0.9249], ["Ge", 0.7837, 0.6483, 0.7036], ["N", 0.2376, 0.095, 0.8785], ["O", 0.6747, 0.8394, 0.968], ["N", 0.5121, 0.2048, 0.8196], ["O", 0.8041, 0.158, 0.5898], ["Ge", 0.9034, 0.3246, 0.7086], ["O", 0.8014, 0.6267, 0.9004], ["N", 0.6753, 0.8402, 0.5943], ["O", 0.374, 0.3553, 0.6756], ["O", 0.9792, 0.4842, 0.9652], ["B", 0.4005, 0.2673, 0.659], ["Ge", 0.8218, 0.9775, 0.6194], ["O", 0.1455, 0.8044, 0.592], ["N", 0.7667, 0.3254, 0.9145], ["N", 0.0033, 0.1341, 0.6328], ["N", 0.5554, 0.3196, 0.7617], ["O", 0.5384, 0.0327, 0.5923], ["O", 0.741, 0.1861, 0.6923], ["N", 0.0146, 0.6123, 0.6345], ["O", 0.0627, 0.0734, 0.6892], ["N", 0.248, 0.7422, 0.68], ["Ge", 0.1439, 0.5025, 0.7826], ["O", 0.8118, 0.3078, 0.8349], ["O", 0.7552, 0.5026, 0.8047], ["N", 0.191, 0.4851, 0.6385], ["O", 0.3252, 0.5427, 0.6949], ["O", 0.0259, 0.4955, 0.5894], ["O", 0.6705, 0.4144, 0.8638], ["Ge", 0.7521, 0.7818, 0.9421], ["Ge", 0.1919, 0.5483, 0.6728], ["Ge", 0.6373, 0.2509, 0.8479], ["O", 0.0051, 0.0275, 0.9679], ["O", 0.019, 0.097, 0.8663], ["Ge", 0.8981, 0.4825, 0.8192], ["O", 0.8246, 0.3543, 0.7372], ["Ge", 0.6288, 0.7909, 0.6659], ["O", 0.2817, 0.1402, 0.5923], ["O", 0.3576, 0.664, 0.9658], ["N", 0.6357, 0.6709, 0.6914], ["N", 0.9075, 0.9202, 0.8051], ["O", 0.3658, 0.1514, 0.9664], ["N", 0.6483, 0.4349, 0.7002], ["O", 0.5848, 0.6722, 0.9247], ["O", 0.3039, 0.1401, 0.7255], ["O", 0.5675, 0.126, 0.8746], ["O", 0.2903, 0.4559, 0.9255], ["Ge", 0.6283, 0.4818, 0.6145], ["N", 0.9652, 0.7532, 0.6907], ["O", 0.5008, 0.3583, 0.909], ["B", 0.002, 0.7453, 0.9525], ["Ge", 0.5777, 0.3716, 0.7987], ["N", 0.3374, 0.6848, 0.594], ["B", 0.7161, 0.0479, 0.6907], ["B", 0.8985, 0.4641, 0.6423], ["O", 0.9674, 0.4549, 0.7877], ["Ge", 0.0683, 0.9306, 0.673], ["N", 0.8563, 0.7099, 0.9628], ["B", 0.3192, 0.0471, 0.7085], ["Ge", 0.8232, 0.3338, 0.9497], ["Ge", 0.2857, 0.3109, 0.8089], ["B", 0.1407, 0.9837, 0.8977], ["O", 0.1269, 0.8069, 0.9678], ["O", 0.2976, 0.1822, 0.6419], ["N", 0.2317, 0.9031, 0.8303], ["N", 0.3724, 0.9935, 0.7725], ["Ge", 0.4342, 0.5802, 0.9457], ["O", 0.2673, 0.6914, 0.784], ["O", 0.985, 0.9886, 0.5912], ["Ge", 0.329, 0.565, 0.7309], ["N", 0.8504, 0.9418, 0.9204], ["Ge", 0.5019, 0.6849, 0.6076], ["Ge", 0.6985, 0.4148, 0.7377], ["Ge", 0.4139, 0.8606, 0.6976], ["B", 0.6585, 0.3757, 0.6726], ["Ge", 0.0005, 0.7535, 0.6161], ["O", 0.6596, 0.3584, 0.5922], ["O", 0.4863, 0.6866, 0.6434], ["Ge", 0.4898, 0.4838, 0.6986], ["O", 0.6764, 0.3327, 0.9675], ["N", 0.029, 0.63, 0.8372], ["Ge", 0.2914, 0.8166, 0.7587], ["O", 0.4436, 0.4916, 0.7337], ["O", 0.1826, 0.3919, 0.8019], ["O", 0.3969, 0.7608, 0.7328], ["O", 0.468, 0.4486, 0.8058], ["O", 0.1944, 0.0271, 0.9232], ["B", 0.1634, 0.1513, 0.8614], ["Ge", 0.9295, 0.0945, 0.9435], ["Ge", 0.335, 0.0441, 0.8088], ["O", 0.7898, 0.8553, 0.6475], ["O", 0.4619, 0.1001, 0.9258], ["B", 0.6705, 0.0781, 0.6042]]}, "structure_after_r2scan": {"lattice_angstrom": [[9.228, 5.328, 0.0], [-9.228, 5.328, 0.0], [0.0, 0.0, 49.066]], "sites_fractional": [["Si", 0.0036, 0.4982, 0.5568], ["Si", 0.1647, 0.8293, 0.5583], ["Si", 0.9955, 0.9978, 0.5579], ["Si", 0.1602, 0.331, 0.5586], ["Si", 0.3335, 0.6701, 0.5584], ["Si", 0.3217, 0.161, 0.5598], ["Si", 0.4975, 0.5004, 0.5589], ["Si", 0.6707, 0.8339, 0.5587], ["Si", 0.507, 0.0051, 0.5595], ["Si", 0.6632, 0.3363, 0.559], ["Si", 0.837, 0.6679, 0.5593], ["Si", 0.829, 0.1672, 0.5562], ["C", 0.1678, 0.6674, 0.5448], ["C", 0.3341, 0.9988, 0.5477], ["C", 0.1615, 0.1654, 0.5456], ["C", 0.3301, 0.4998, 0.5463], ["C", 0.5026, 0.8354, 0.5463], ["C", 0.4928, 0.3302, 0.5469], ["C", 0.6686, 0.6656, 0.546], ["C", 0.8322, 0.0003, 0.5452], ["C", 0.665, 0.1711, 0.545], ["C", 0.8347, 0.5007, 0.5464], ["C", 0.0006, 0.8336, 0.5458], ["C", 0.9969, 0.3304, 0.5445], ["Si", 0.1673, 0.667, 0.5068], ["Si", 0.334, 0.9998, 0.508], ["Si", 0.1657, 0.1666, 0.5073], ["Si", 0.3326, 0.4997, 0.5076], ["Si", 0.5005, 0.8337, 0.5075], ["Si", 0.4981, 0.3324, 0.5078], ["Si", 0.6673, 0.6664, 0.5075], ["Si", 0.8331, 0.9996, 0.5069], ["Si", 0.666, 0.1677, 0.507], ["Si", 0.8333, 0.5001, 0.5075], ["Si", 0.9999, 0.8331, 0.5072], ["Si", 0.9995, 0.3325, 0.5066], ["C", 0.1667, 0.5, 0.4945], ["C", 0.3333, 0.8333, 0.4945], ["C", 0.1667, 1.0, 0.4945], ["C", 0.3333, 0.3333, 0.4945], ["C", 0.5, 0.6667, 0.4945], ["C", 0.5, 0.1667, 0.4945], ["C", 0.6667, 0.5, 0.4945], ["C", 0.8333, 0.8333, 0.4945], ["C", 0.6667, 1.0, 0.4945], ["C", 0.8333, 0.3333, 0.4945], ["C", 0.0, 0.6667, 0.4945], ["C", 0.0, 0.1667, 0.4945], ["Si", 0.1667, 0.5, 0.4559], ["Si", 0.3333, 0.8333, 0.4559], ["Si", 0.1667, 1.0, 0.4559], ["Si", 0.3333, 0.3333, 0.4559], ["Si", 0.5, 0.6667, 0.4559], ["Si", 0.5, 0.1667, 0.4559], ["Si", 0.6667, 0.5, 0.4559], ["Si", 0.8333, 0.8333, 0.4559], ["Si", 0.6667, 1.0, 0.4559], ["Si", 0.8333, 0.3333, 0.4559], ["Si", 0.0, 0.6667, 0.4559], ["Si", 0.0, 0.1667, 0.4559], ["C", 0.1667, 0.6667, 0.443], ["C", 0.3333, 0.0, 0.443], ["C", 0.1667, 0.1667, 0.443], ["C", 0.3333, 0.5, 0.443], ["C", 0.5, 0.8333, 0.443], ["C", 0.5, 0.3333, 0.443], ["C", 0.6667, 0.6667, 0.443], ["C", 0.8333, 0.0, 0.443], ["C", 0.6667, 0.1667, 0.443], ["C", 0.8333, 0.5, 0.443], ["C", 0.0, 0.8333, 0.443], ["C", 0.0, 0.3333, 0.443], ["Si", 0.1667, 0.6667, 0.4046], ["Si", 0.3333, 0.0, 0.4046], ["Si", 0.1667, 0.1667, 0.4046], ["Si", 0.3333, 0.5, 0.4046], ["Si", 0.5, 0.8333, 0.4046], ["Si", 0.5, 0.3333, 0.4046], ["Si", 0.6667, 0.6667, 0.4046], ["Si", 0.8333, 0.0, 0.4046], ["Si", 0.6667, 0.1667, 0.4046], ["Si", 0.8333, 0.5, 0.4046], ["Si", 0.0, 0.8333, 0.4046], ["Si", 0.0, 0.3333, 0.4046], ["C", 1.0, 0.5, 0.3919], ["C", 0.1667, 0.8333, 0.3919], ["C", 0.0, 0.0, 0.3919], ["C", 0.1667, 0.3333, 0.3919], ["C", 0.3333, 0.6667, 0.3919], ["C", 0.3333, 0.1667, 0.3919], ["C", 0.5, 0.5, 0.3919], ["C", 0.6667, 0.8333, 0.3919], ["C", 0.5, 1.0, 0.3919], ["C", 0.6667, 0.3333, 0.3919], ["C", 0.8333, 0.6667, 0.3919], ["C", 0.8333, 0.1667, 0.3919], ["Si", 1.0, 0.5, 0.3533], ["Si", 0.1667, 0.8333, 0.3533], ["Si", 0.0, 0.0, 0.3533], ["Si", 0.1667, 0.3333, 0.3533], ["Si", 0.3333, 0.6667, 0.3533], ["Si", 0.3333, 0.1667, 0.3533], ["Si", 0.5, 0.5, 0.3533], ["Si", 0.6667, 0.8333, 0.3533], ["Si", 0.5, 1.0, 0.3533], ["Si", 0.6667, 0.3333, 0.3533], ["Si", 0.8333, 0.6667, 0.3533], ["Si", 0.8333, 0.1667, 0.3533], ["C", 0.1667, 0.6667, 0.3404], ["C", 0.3333, 0.0, 0.3404], ["C", 0.1667, 0.1667, 0.3404], ["C", 0.3333, 0.5, 0.3404], ["C", 0.5, 0.8333, 0.3404], ["C", 0.5, 0.3333, 0.3404], ["C", 0.6667, 0.6667, 0.3404], ["C", 0.8333, 0.0, 0.3404], ["C", 0.6667, 0.1667, 0.3404], ["C", 0.8333, 0.5, 0.3404], ["C", 0.0, 0.8333, 0.3404], ["C", 0.0, 0.3333, 0.3404], ["H", 0.1667, 0.6667, 0.3186], ["H", 0.3333, 0.0, 0.3186], ["H", 0.1667, 0.1667, 0.3186], ["H", 0.3333, 0.5, 0.3186], ["H", 0.5, 0.8333, 0.3186], ["H", 0.5, 0.3333, 0.3186], ["H", 0.6667, 0.6667, 0.3186], ["H", 0.8333, 0.0, 0.3186], ["H", 0.6667, 0.1667, 0.3186], ["H", 0.8333, 0.5, 0.3186], ["H", 0.0, 0.8333, 0.3186], ["H", 0.0, 0.3333, 0.3186], ["Si", 0.9977, 0.4965, 0.9991], ["Si", 0.1588, 0.8274, 0.0005], ["Si", 0.0021, 0.005, 0.0008], ["Si", 0.169, 0.3345, 0.0004], ["Si", 0.3382, 0.6655, 0.9991], ["Si", 0.3383, 0.1625, 0.9996], ["Si", 0.4989, 0.4971, 0.0012], ["Si", 0.6688, 0.8344, 0.001], ["Si", 0.4982, 0.9993, 0.0008], ["Si", 0.6689, 0.3346, 0.0007], ["Si", 0.834, 0.6737, 0.9987], ["Si", 0.8332, 0.1646, 0.9994], ["C", 0.1676, 0.6633, 0.0113], ["C", 0.329, 0.994, 0.013], ["C", 0.173, 0.169, 0.0122], ["C", 0.3339, 0.4998, 0.0134], ["C", 0.501, 0.8341, 0.0124], ["C", 0.501, 0.3313, 0.0128], ["C", 0.6662, 0.6659, 0.0128], ["C", 0.8342, 0.0013, 0.0133], ["C", 0.6673, 0.1662, 0.0128], ["C", 0.8352, 0.5047, 0.0121], ["C", 0.9989, 0.8362, 0.0134], ["C", 0.0001, 0.332, 0.0125], ["Si", 0.1669, 0.6654, 0.0507], ["Si", 0.3319, 0.9986, 0.0513], ["Si", 0.1684, 0.1671, 0.0511], ["Si", 0.3331, 0.5001, 0.0514], ["Si", 0.4999, 0.8334, 0.0512], ["Si", 0.5, 0.3327, 0.0513], ["Si", 0.6672, 0.6665, 0.0512], ["Si", 0.8334, 0.0006, 0.0515], ["Si", 0.6672, 0.1664, 0.0512], ["Si", 0.8338, 0.5015, 0.0509], ["Si", 0.9994, 0.8337, 0.0514], ["Si", 0.9998, 0.3331, 0.0511], ["C", 0.1667, 0.5, 0.064], ["C", 0.3333, 0.8333, 0.064], ["C", 0.1667, 1.0, 0.064], ["C", 0.3333, 0.3333, 0.064], ["C", 0.5, 0.6667, 0.064], ["C", 0.5, 0.1667, 0.064], ["C", 0.6667, 0.5, 0.064], ["C", 0.8333, 0.8333, 0.064], ["C", 0.6667, 1.0, 0.064], ["C", 0.8333, 0.3333, 0.064], ["C", 0.0, 0.6667, 0.064], ["C", 0.0, 0.1667, 0.064], ["Si", 0.1667, 0.5, 0.1026], ["Si", 0.3333, 0.8333, 0.1026], ["Si", 0.1667, 1.0, 0.1026], ["Si", 0.3333, 0.3333, 0.1026], ["Si", 0.5, 0.6667, 0.1026], ["Si", 0.5, 0.1667, 0.1026], ["Si", 0.6667, 0.5, 0.1026], ["Si", 0.8333, 0.8333, 0.1026], ["Si", 0.6667, 1.0, 0.1026], ["Si", 0.8333, 0.3333, 0.1026], ["Si", 0.0, 0.6667, 0.1026], ["Si", 0.0, 0.1667, 0.1026], ["C", 0.1667, 0.6667, 0.1155], ["C", 0.3333, 0.0, 0.1155], ["C", 0.1667, 0.1667, 0.1155], ["C", 0.3333, 0.5, 0.1155], ["C", 0.5, 0.8333, 0.1155], ["C", 0.5, 0.3333, 0.1155], ["C", 0.6667, 0.6667, 0.1155], ["C", 0.8333, 0.0, 0.1155], ["C", 0.6667, 0.1667, 0.1155], ["C", 0.8333, 0.5, 0.1155], ["C", 0.0, 0.8333, 0.1155], ["C", 0.0, 0.3333, 0.1155], ["Si", 0.1667, 0.6667, 0.154], ["Si", 0.3333, 0.0, 0.154], ["Si", 0.1667, 0.1667, 0.154], ["Si", 0.3333, 0.5, 0.154], ["Si", 0.5, 0.8333, 0.154], ["Si", 0.5, 0.3333, 0.154], ["Si", 0.6667, 0.6667, 0.154], ["Si", 0.8333, 0.0, 0.154], ["Si", 0.6667, 0.1667, 0.154], ["Si", 0.8333, 0.5, 0.154], ["Si", 0.0, 0.8333, 0.154], ["Si", 0.0, 0.3333, 0.154], ["C", 1.0, 0.5, 0.1667], ["C", 0.1667, 0.8333, 0.1667], ["C", 0.0, 0.0, 0.1667], ["C", 0.1667, 0.3333, 0.1667], ["C", 0.3333, 0.6667, 0.1667], ["C", 0.3333, 0.1667, 0.1667], ["C", 0.5, 0.5, 0.1667], ["C", 0.6667, 0.8333, 0.1667], ["C", 0.5, 1.0, 0.1667], ["C", 0.6667, 0.3333, 0.1667], ["C", 0.8333, 0.6667, 0.1667], ["C", 0.8333, 0.1667, 0.1667], ["Si", 1.0, 0.5, 0.2053], ["Si", 0.1667, 0.8333, 0.2053], ["Si", 0.0, 0.0, 0.2053], ["Si", 0.1667, 0.3333, 0.2053], ["Si", 0.3333, 0.6667, 0.2053], ["Si", 0.3333, 0.1667, 0.2053], ["Si", 0.5, 0.5, 0.2053], ["Si", 0.6667, 0.8333, 0.2053], ["Si", 0.5, 1.0, 0.2053], ["Si", 0.6667, 0.3333, 0.2053], ["Si", 0.8333, 0.6667, 0.2053], ["Si", 0.8333, 0.1667, 0.2053], ["C", 0.1667, 0.6667, 0.2181], ["C", 0.3333, 0.0, 0.2181], ["C", 0.1667, 0.1667, 0.2181], ["C", 0.3333, 0.5, 0.2181], ["C", 0.5, 0.8333, 0.2181], ["C", 0.5, 0.3333, 0.2181], ["C", 0.6667, 0.6667, 0.2181], ["C", 0.8333, 0.0, 0.2181], ["C", 0.6667, 0.1667, 0.2181], ["C", 0.8333, 0.5, 0.2181], ["C", 0.0, 0.8333, 0.2181], ["C", 0.0, 0.3333, 0.2181], ["H", 0.1667, 0.6667, 0.2399], ["H", 0.3333, 0.0, 0.2399], ["H", 0.1667, 0.1667, 0.2399], ["H", 0.3333, 0.5, 0.2399], ["H", 0.5, 0.8333, 0.2399], ["H", 0.5, 0.3333, 0.2399], ["H", 0.6667, 0.6667, 0.2399], ["H", 0.8333, 0.0, 0.2399], ["H", 0.6667, 0.1667, 0.2399], ["H", 0.8333, 0.5, 0.2399], ["H", 0.0, 0.8333, 0.2399], ["H", 0.0, 0.3333, 0.2399], ["Ge", 0.3962, 0.1358, 0.7595], ["Ge", 0.1088, 0.6756, 0.7039], ["B", 0.434, 0.0828, 0.9539], ["N", 0.0465, 0.4848, 0.6938], ["N", 0.606, 0.9044, 0.6823], ["O", 0.8027, 0.4436, 0.6597], ["O", 0.846, 0.9992, 0.6946], ["O", 0.1649, 0.7432, 0.7374], ["O", 0.9108, 0.3335, 0.6359], ["O", 0.4864, 0.007, 0.9674], ["N", 0.8358, 0.17, 0.9633], ["N", 0.5056, 0.5163, 0.594], ["N", 0.2921, 0.1314, 0.7898], ["B", 0.1736, 0.3438, 0.9394], ["B", 0.9908, 0.0978, 0.6974], ["B", 0.9395, 0.7115, 0.9049], ["Ge", 0.8565, 0.9202, 0.8786], ["N", 0.8331, 0.9138, 0.7759], ["O", 0.706, 0.0301, 0.6289], ["O", 0.0358, 0.2304, 0.7091], ["Ge", 0.6874, 0.4157, 0.8994], ["N", 0.0844, 0.9061, 0.6367], ["Ge", 0.6575, 0.0992, 0.9078], ["O", 0.0149, 0.7049, 0.9264], ["Ge", 0.3579, 0.1661, 0.9081], ["O", 0.4929, 0.4891, 0.968], ["O", 0.1849, 0.4583, 0.7459], ["O", 0.2689, 0.9749, 0.6852], ["Ge", 0.16, 0.0872, 0.6201], ["O", 0.0111, 0.8421, 0.8899], ["O", 0.4469, 0.9962, 0.715], ["O", 0.1735, 0.3396, 0.9673], ["O", 0.2494, 0.2368, 0.8421], ["O", 0.8508, 0.671, 0.5939], ["B", 0.1592, 0.7582, 0.8328], ["Ge", 0.0534, 0.3037, 0.6239], ["Ge", 0.1722, 0.5962, 0.6131], ["O", 0.1437, 0.3218, 0.5918], ["O", 0.552, 0.2529, 0.6608], ["O", 0.819, 0.5912, 0.738], ["O", 0.0629, 0.2376, 0.9248], ["Ge", 0.8051, 0.6311, 0.703], ["N", 0.2361, 0.0784, 0.879], ["O", 0.6746, 0.8374, 0.9679], ["N", 0.5437, 0.1872, 0.8191], ["O", 0.8109, 0.1557, 0.5897], ["Ge", 0.9254, 0.31, 0.7085], ["O", 0.7992, 0.6113, 0.8991], ["N", 0.6776, 0.8343, 0.5939], ["O", 0.3899, 0.334, 0.6764], ["O", 0.9771, 0.4804, 0.9654], ["B", 0.4176, 0.2476, 0.6595], ["Ge", 0.8335, 0.9686, 0.6179], ["O", 0.151, 0.8039, 0.5917], ["N", 0.7667, 0.3138, 0.9149], ["N", 0.0164, 0.1274, 0.6336], ["N", 0.5756, 0.3015, 0.7619], ["O", 0.5459, 0.0265, 0.5927], ["O", 0.7643, 0.1719, 0.6917], ["N", 0.0267, 0.6069, 0.6345], ["O", 0.0888, 0.0625, 0.6893], ["N", 0.2678, 0.7279, 0.6811], ["Ge", 0.1665, 0.4833, 0.7817], ["O", 0.843, 0.3084, 0.8355], ["O", 0.7772, 0.4906, 0.8037], ["N", 0.2032, 0.4766, 0.638], ["O", 0.3457, 0.5287, 0.6941], ["O", 0.0307, 0.4935, 0.5893], ["O", 0.669, 0.3846, 0.8644], ["Ge", 0.7501, 0.7771, 0.9424], ["Ge", 0.2121, 0.5371, 0.6725], ["Ge", 0.6651, 0.2341, 0.8483], ["O", 0.0035, 0.0232, 0.968], ["O", 0.0202, 0.0778, 0.8639], ["Ge", 0.9233, 0.4785, 0.8189], ["O", 0.8432, 0.3343, 0.7372], ["Ge", 0.6476, 0.7755, 0.6651], ["O", 0.2831, 0.1376, 0.5923], ["O", 0.3565, 0.6614, 0.9657], ["N", 0.6573, 0.651, 0.6893], ["N", 0.8907, 0.9072, 0.7938], ["O", 0.3649, 0.1489, 0.9662], ["N", 0.6672, 0.4173, 0.7004], ["O", 0.583, 0.6675, 0.9249], ["O", 0.3213, 0.1182, 0.7265], ["O", 0.6099, 0.0969, 0.8723], ["O", 0.2884, 0.4505, 0.9255], ["Ge", 0.6197, 0.4632, 0.6147], ["N", 0.9893, 0.7427, 0.6918], ["O", 0.4987, 0.3492, 0.9085], ["B", 0.9981, 0.7378, 0.9527], ["Ge", 0.6002, 0.3539, 0.7989], ["N", 0.3426, 0.6809, 0.5943], ["B", 0.7395, 0.0338, 0.69], ["B", 0.9129, 0.4588, 0.6422], ["O", 0.9954, 0.4497, 0.7879], ["Ge", 0.091, 0.9171, 0.6734], ["N", 0.8539, 0.7055, 0.9628], ["B", 0.341, 0.0317, 0.7087], ["Ge", 0.8224, 0.3276, 0.9503], ["Ge", 0.3027, 0.2854, 0.8086], ["B", 0.1362, 0.9713, 0.8985], ["O", 0.1235, 0.8009, 0.9677], ["O", 0.3164, 0.1637, 0.6421], ["N", 0.2758, 0.8896, 0.8328], ["N", 0.4002, 0.9743, 0.7729], ["Ge", 0.4315, 0.5761, 0.9458], ["O", 0.2993, 0.6701, 0.7836], ["O", 0.9804, 0.981, 0.5917], ["Ge", 0.3502, 0.5508, 0.7301], ["N", 0.8509, 0.936, 0.9202], ["Ge", 0.5076, 0.6799, 0.6075], ["Ge", 0.7182, 0.3967, 0.7378], ["Ge", 0.4364, 0.8482, 0.6973], ["B", 0.6747, 0.359, 0.6727], ["Ge", 0.0072, 0.7449, 0.6159], ["O", 0.6582, 0.3496, 0.5921], ["O", 0.4978, 0.6761, 0.6436], ["Ge", 0.5107, 0.4674, 0.6982], ["O", 0.6754, 0.3289, 0.9674], ["N", 0.0468, 0.6287, 0.8373], ["Ge", 0.3178, 0.7976, 0.7591], ["O", 0.4663, 0.4795, 0.7331], ["O", 0.1966, 0.3584, 0.7978], ["O", 0.4215, 0.7471, 0.7324], ["O", 0.4852, 0.4247, 0.8062], ["O", 0.183, 0.0203, 0.9242], ["B", 0.1656, 0.1321, 0.8606], ["Ge", 0.9283, 0.0889, 0.9436], ["Ge", 0.3678, 0.026, 0.8096], ["O", 0.8027, 0.8414, 0.645], ["O", 0.4553, 0.0915, 0.9256], ["B", 0.6792, 0.0716, 0.6043]]}, "definitions": "The barrier for holes is the channel's valence edge less the insulator's, and that for electrons is the insulator's conduction edge less the channel's. By our own rule, the glass's valence edge passes over one filled level for every 20 anions, which in oxides usually puts it 0.2 to 0.7 eV under the highest, and with nitrogen can put it further. Its conduction edge passes over up to as many empty levels that are spread over fewer than ten atoms.", "run_times": ["r²SCAN and HSE06 on the channel's crystal (8 atoms): 8 s on 16 vCPUs (Intel Xeon).", "melt, quench and vibrations of the glass with PET-MAD, 6 runs (123 atoms): 2,557 to 3,940 s each on 4 vCPUs (AMD EPYC).", "r²SCAN relaxation of the glass in the DFT code, 6 runs (123 atoms): 211 to 598 s each on 16 vCPUs (Intel Xeon).", "levels of the glass in the DFT code, once with HSE06 and twice with dielectric-dependent PBE0, 6 runs (123 atoms): 546 to 910 s each on 16 vCPUs (Intel Xeon).", "melt and quench of the insulator on the channel with PET-MAD, 10 runs (301 atoms): 1,029 to 2,739 s each on 16 vCPUs (AMD EPYC, Intel Xeon).", "r²SCAN relaxation of the stack in the DFT code, 10 runs (397 atoms): 210 to 754 s each on 16 vCPUs (Intel Xeon)."]}